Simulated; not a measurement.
{"series": "Capture at the levels of Au_Si–Sn_Si in silicon", "what_changes": "the charge", "about": "These values are gathered from the members' own records, and the series may have further members that aren't given here. A pair of members is compared in the methods that have both. The methods disagree on it if two put it in opposite orders, each by more than any stated margin, and it's otherwise too close to tell if one is within that margin. Signs are counted likewise. A percentage is null where the mean size is within the margin. Agreement between methods doesn't show that they're right.", "quantities": [{"quantity": "the level above the valence band, in eV", "methods_and_checks": ["DFT, in supercells of 120 to 224 sites, with the screened hybrid HSE06, r²SCAN with 1/ε∞ of exact exchange (DD-r²SCAN), the middle-range hybrid HISS and plain r²SCAN. Each has its own band edges and its own curves, along the line between the two charges' minima. A small v is a vacancy. HSE06's levels passed their lab check, missing 55 measured ones, mostly in Si, Ge and GaN, by 0.13 eV on average (10% of the gap), while HISS's and r²SCAN's failed it. HSE06's differences within a host missed by 0.14 eV, nearly their own mean size, its only three in oxides were about 0.4 eV too shallow, and no gate oxide or silicon nitride was checked."], "members": [{"member": "(+1/0)", "note": "Its own record has further notes.", "HSE06": 0.32, "DD-r²SCAN": 0.33, "HISS": 0.46, "r²SCAN": 0.17}, {"member": "(0/-1)", "HSE06": 0.76, "DD-r²SCAN": 0.77, "HISS": 0.93, "r²SCAN": 0.58}], "agreement": {"margin": 0.03, "all methods": {"on_each_member's_sign": {"agree": 2, "disagree": 0}, "on_each_pair's_order": {"disagree": 0}}, "DD-r²SCAN against HSE06": {"on_each_member's_sign": {"agree": 2, "disagree": 0}, "on_each_pair's_order": {"disagree": 0}, "mean_difference": 0.01, "mean_absolute_difference_as_percent_of_the_mean_size": 1.9, "mean_absolute_difference_in_changes_between_members_as_percent_of_their_mean_size": 0.0}, "HISS against HSE06": {"on_each_member's_sign": {"agree": 2, "disagree": 0}, "on_each_pair's_order": {"disagree": 0}, "mean_difference": 0.155, "mean_absolute_difference_as_percent_of_the_mean_size": 28.7, "mean_absolute_difference_in_changes_between_members_as_percent_of_their_mean_size": 6.8}, "r²SCAN against HSE06": {"on_each_member's_sign": {"agree": 2, "disagree": 0}, "on_each_pair's_order": {"disagree": 0}, "mean_difference": -0.165, "mean_absolute_difference_as_percent_of_the_mean_size": 30.6, "mean_absolute_difference_in_changes_between_members_as_percent_of_their_mean_size": 6.8}}}, {"quantity": "the mean of the two charges' relaxation energies, in eV", "methods_and_checks": ["DFT, in supercells of 120 to 224 sites, with the screened hybrid HSE06, r²SCAN with 1/ε∞ of exact exchange (DD-r²SCAN), the middle-range hybrid HISS and plain r²SCAN. Each has its own band edges and its own curves, along the line between the two charges' minima. A small v is a vacancy. These missed their lab check: 20 in HSE06, mostly in GaN, were too large by 0.17 eV on average (53% of their mean), as an offset and not a factor, though changes within a host were good to 28%."], "members": [{"member": "(+1/0)", "note": "Its own record has further notes.", "HISS": 0.16, "r²SCAN": 0.1}, {"member": "(0/-1)", "HSE06": 0.14, "r²SCAN": 0.1}]}, {"quantity": "the classical barrier to capturing an electron, in eV, where the level is in the gap and the curves give one under 2.5", "methods_and_checks": ["DFT, in supercells of 120 to 224 sites, with the screened hybrid HSE06, r²SCAN with 1/ε∞ of exact exchange (DD-r²SCAN), the middle-range hybrid HISS and plain r²SCAN. Each has its own band edges and its own curves, along the line between the two charges' minima. A small v is a vacancy. These missed their lab check: half of 16 in HSE06 were 0.12 to 2.3 eV where the measured activation energy is under 0.09, so a high one doesn't show that the real capture is slow."], "members": [{"member": "(+1/0)", "note": "Its own record has further notes. HSE06's and HISS's rest on an extended curve."}, {"member": "(0/-1)", "note": "DD-r²SCAN's rests on an extended curve.", "r²SCAN": 0.03}]}, {"quantity": "the classical barrier to capturing a hole, in eV, where the level is in the gap and the curves give one under 2.5", "methods_and_checks": ["DFT, in supercells of 120 to 224 sites, with the screened hybrid HSE06, r²SCAN with 1/ε∞ of exact exchange (DD-r²SCAN), the middle-range hybrid HISS and plain r²SCAN. Each has its own band edges and its own curves, along the line between the two charges' minima. A small v is a vacancy. These missed their lab check: half of 16 in HSE06 were 0.12 to 2.3 eV where the measured activation energy is under 0.09, so a high one doesn't show that the real capture is slow."], "members": [{"member": "(+1/0)", "note": "Its own record has further notes. HSE06's, DD-r²SCAN's, HISS's and r²SCAN's rest on an extended curve.", "HSE06": 0.06, "DD-r²SCAN": 0.07, "r²SCAN": 0.01}, {"member": "(0/-1)", "note": "HSE06's, DD-r²SCAN's, HISS's and r²SCAN's rest on an extended curve."}]}]}